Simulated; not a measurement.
{"formula": "K2ZnGeF6", "space_group": "R-3", "property": "relaxed structure and formation energy", "method": {"name": "r²SCAN", "program": "dft", "known_error": "On oxides and halides in our tests, it missed measured formation enthalpies by 0.07 eV per atom and volumes by 1% on average. Its competing phases and elements may have used any of our builds. Put on one zero, their energies agreed within 0.13 meV per atom in nine of ten, but about one magnetic run in fifty ended in another state."}, "notes": ["A learned potential took the relaxation's first steps, and DFT finished it. No distortion of lower symmetry was looked for, except any that an order of spins or orbitals brings, so the crystal may be unstable against one.", "The hull is built from a list of measured and predicted phases of these elements, in the same method. Most of those were relaxed by a learned potential and then loosely by DFT, which in a few left the potential's cell as it was.", "The formation energy is relative to bcc K, hcp Zn, diamond Ge and F₂ molecules.", "Our list of phases has no other structure of this formula, so none was compared.", "The gap of a halide in r²SCAN is typically 25 to 35% too narrow, by our tests."], "values": {"formation_energy_eV_per_atom": -2.617, "energy_above_hull_meV_per_atom": 151, "cohesive_energy_eV_per_atom": 3.85, "band_gap_eV": 3.84, "gap_is_direct": false, "least_direct_gap_eV": 4.57, "density_g_per_cm3": 3.69, "volume_Å3_per_atom": 14.87, "magnetic_order": "none", "dimensions_of_bonding": 3, "is_polar": false, "nearest_neighbours_Å": {"Zn–F": 2.03, "Ge–F": 2.21, "K–F": 2.73}, "neighbours": {"K": "12 F at 2.73 to 3.25 Å [KF₁₂ cuboctahedron]", "Zn": "6 F at 2.03 Å [ZnF₆ octahedron]", "Ge": "6 F at 2.21 Å [GeF₆ octahedron]", "F": "1 Zn at 2.03 Å, 1 Ge at 2.21 Å (Zn–F–Ge 166°) and 4 K at 2.73 to 3.25 Å"}, "shortest_distances_of_other_pairs_Å": {"K–Zn": 3.59, "K–Ge": 3.62}, "lowest_mixture_of_other_formulas": [{"formula": "KZnF3", "space_group": "Pm-3m", "share_of_atoms": 0.5, "formation_energy_eV_per_atom": -2.836, "structure_is_from": "the Materials Project"}, {"formula": "K2GeF6", "space_group": "P-3m1", "share_of_atoms": 0.45, "formation_energy_eV_per_atom": -3.001, "structure_is_from": "the Materials Project"}, {"formula": "Ge", "share_of_atoms": 0.05}], "energy_above_that_mixture_meV_per_atom": 151}, "structure": {"cell": {"a": 5.976, "c": 14.422}, "sites": [["K", "6c", 0, 0, 0.249], ["Zn", "3a", 0, 0, 0], ["Ge", "3b", 0, 0, 0.5], ["F", "18f", 0.0158, 0.465, 0.7471]], "relaxed_in": "r²SCAN", "before_relaxation": {"source": "a calculated one from the Alexandria database", "space_group": "R-3", "cell": {"a": 6.067, "c": 14.691}, "sites": [["K", "6c", 0, 0, 0.2491], ["Zn", "3a", 0, 0, 0], ["Ge", "3b", 0, 0, 0.5], ["F", "18f", 0.0136, 0.4626, 0.7473]]}}, "notes_on_the_results": {"notes": ["Through its 6 F, Zn shares corners with 6 Ge. Through its 6 F, Ge shares corners with 6 Zn. That count leaves out K.", "No moments survive from a start with parallel spins.", "The band gap is indirect, from the zone-boundary point k = (0, 0.5, 1) to the zone-boundary point k = (0, 0, 1.5). The least direct gap lies at a point near k = (0.14, −0.05, 1.48). Here k is in the reciprocal axes of the conventional cell."]}, "run_times": {"relaxation_and_ground_state": ["The learned potential PET-MAD, first guess at the structure, which DFT may not use (10 atoms): 13 s on 4 vCPUs (Intel Xeon).", "r²SCAN single point, 2 runs (10 atoms): 9 s (4×4×4 k-mesh, spin-polarised) and 22 s (7×7×7 k-mesh) on 4 vCPUs (Intel Xeon).", "r²SCAN relaxation (10 atoms, 4×4×4 k-mesh, 5 steps): 13 s on 4 vCPUs (Intel Xeon).", "r²SCAN single point with band energies, 2 runs (10 atoms, 4×4×4 k-mesh): 15 s (bands at 56 k-points) and 17 s (bands at 82 k-points) on 4 vCPUs (Intel Xeon).", "Together these used 5.9 vCPU-minutes."]}}